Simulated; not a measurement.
{"formula": "MgZn5Ga2", "space_group": "Immm", "property": "Bader charges", "method": {"name": "r²SCAN, with Bader's analysis of the density", "program": "our DFT code", "known_error": "In our tests on over 100 crystals, our DFT code's and VASP's mean charges of an element differed by 0.01 e in the median, and by about 0.3 e at most, in perchlorates, where our DFT code's match a calculation with all the electrons."}, "notes": ["A Bader charge is not an oxidation state: in a salt it's usually smaller, and in an alloy it also counts how the atoms share the space.", "Our own script averages the atoms' charges, and gives any maximum of the density on a bond between two like atoms of a non-metal or metalloid to those atoms.", "Electrons between the atoms, as in an electride, count as an atom's unless the density has a maximum there."], "structure": {"cell": {"a": 3.824, "b": 7.313, "c": 9.558}, "sites": [["Mg", "2a", 0, 0, 0], ["Zn", "2d", 0.5, 0, 0.5], ["Zn", "8l", 0, 0.1863, 0.3634], ["Ga", "4j", 0.5, 0, 0.2326]], "relaxed_in": "r²SCAN", "starting_structure": "a calculated one from the Alexandria database"}, "values": {"mean_charges_e": {"Mg": 1.54, "Zn": -0.06, "Ga": -0.61}, "mean_basin_volumes_Å3": {"Mg": 8.1, "Zn": 16.6, "Ga": 21.3}}, "ground_state": {"method": "r²SCAN", "program": "our DFT code", "energy_above_hull_meV_per_atom": 80, "magnetic_order": "none"}, "run_times": {"this_property": ["Our DFT code, r²SCAN single point with Bader charges (8 atoms, 640 k-points): 24 s on 4 vCPUs (AMD EPYC)."]}}